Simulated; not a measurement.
{"formula": "CsGaSe3", "space_group": "P2_1/c", "property": "relaxed structure and formation energy", "method": {"name": "r²SCAN+rVV10", "program": "dft"}, "notes": ["A learned potential took the relaxation's first steps, and DFT finished it. No distortion of lower symmetry was looked for, except any that an order of spins or orbitals brings, so the crystal may be unstable against one.", "The hull is built from a list of measured and predicted phases of these elements, in the same method. Most of those were relaxed by a learned potential and then loosely by DFT, which in a few left the potential's cell as it was.", "A label such as Se1 counts that element's sites, in the structure's order.", "The formation energy is relative to bcc Cs, α-Ga and trigonal Se.", "Our list of phases has no other structure of this formula, so none was compared.", "The gap in r²SCAN+rVV10 is typically 20 to 30% too narrow, by our tests."], "structure": {"cell": {"a": 7.633, "b": 12.934, "c": 6.677, "beta": 105.87}, "sites": [["Cs", "4e", 0.2432, 0.0803, 0.2081], ["Ga", "4e", 0.321, 0.7268, 0.3588], ["Se", "4e", 0.0508, 0.6757, 0.8632], ["Se", "4e", 0.2112, 0.5747, 0.153], ["Se", "4e", 0.5025, 0.6702, 0.6908]], "relaxed_in": "r²SCAN+rVV10", "before_relaxation": {"source": "a measured one from the Crystallography Open Database", "space_group": "P2_1/c", "cell": {"a": 7.727, "b": 13.014, "c": 6.705, "beta": 106.39}, "sites": [["Cs", "4e", 0.2458, 0.0813, 0.212], ["Ga", "4e", 0.3179, 0.728, 0.358], ["Se", "4e", 0.0509, 0.6752, 0.862], ["Se", "4e", 0.207, 0.5762, 0.1543], ["Se", "4e", 0.4973, 0.6714, 0.6901]]}}, "values": {"formation_energy_eV_per_atom": -0.941, "energy_above_hull_meV_per_atom": 5, "cohesive_energy_eV_per_atom": 3.32, "band_gap_eV": 2.06, "gap_is_direct": false, "least_direct_gap_eV": 2.13, "density_g_per_cm3": 4.6, "volume_Å3_per_atom": 31.7, "magnetic_order": "none", "dimensions_of_bonding": 3, "is_polar": false, "nearest_neighbours_Å": {"Ga–Se": 2.38, "Se–Se": 2.38, "Cs–Se": 3.65}, "neighbours": {"Cs": "12 Se at 3.65 to 4.27 Å and 1 Ga at 3.96 Å", "Ga": "4 Se (1 at 2.38, 2 at 2.41 and 1 at 2.42 Å) [GaSe₄ tetrahedron, angles 105 to 115°]", "Se1": "1 Se at 2.38 Å, 1 Ga at 2.42 Å (Se–Se–Ga 93°) and 4 Cs at 3.83 to 4.27 Å", "Se2": "1 Se at 2.38 Å, 1 Ga at 2.41 Å (Se–Se–Ga 92°) and 4 Cs at 3.65 to 4.16 Å", "Se3": "2 Ga at 2.38 and 2.41 Å (90° apart) and 4 Cs at 3.73 to 4.12 Å"}, "shortest_distances_of_other_pairs_Å": {"Ga–Ga": 3.39}, "lowest_mixture_of_other_formulas": [{"formula": "CsGaSe2", "space_group": "C2/c", "share_of_atoms": 0.8, "formation_energy_eV_per_atom": -1.182, "structure_is_from": "Alexandria"}, {"formula": "Se", "share_of_atoms": 0.2}], "energy_above_that_mixture_meV_per_atom": 5}, "measured": ["Measured at an unlisted temperature: a = 7.727 Å, b = 13.014 Å, c = 6.705 Å and β = 106.39° (Do and Kanatzidis, Zeitschrift für anorganische und allgemeine Chemie 629, 621, 2003; COD 1533091). The relaxed volume is 2.0% smaller. In the measured cell, the relaxed fractional coordinates put every atom within 0.05 Å of its measured place.", "The measured optical gap is 2.17 eV, at an unstated temperature, by diffuse reflectance, on a powder, taken here to be of the form with space group P2_1/c (Friedrich et al., 2018).", "Measured: volume 32.34 Å³/atom (diffraction)."], "notes_on_the_results": {"notes": ["Through its 4 Se, Ga shares corners with 2 Ga (Ga–Se–Ga 90°). That count leaves out Cs.", "No moments survive from a start with parallel spins.", "The band gap is indirect, from Γ to a point near k = (0.11, 0, 0.25). At their nearest, the two edges' k-points lie 0.29 Å⁻¹ apart. The least direct gap lies at a point near k = (0.05, 0.02, 0.2). Here k is in the reciprocal axes of the conventional cell."], "on_the_method": {"known_error": "On compounds with a large volume per atom in our tests, it missed measured formation enthalpies by 0.06 eV per atom and volumes by 1.7% on average. Its competing phases and elements may have used any of our builds. Put on one zero, their energies agreed within 0.13 meV per atom in nine of ten, but about one magnetic run in fifty ended in another state."}}, "run_times": {"relaxation_and_ground_state": ["r²SCAN+rVV10 single point, 2 runs (20 atoms): 13 s (20 k-points, spin-polarised) and 16 s (60 k-points) on 16 vCPUs (AMD EPYC).", "r²SCAN+rVV10 relaxation (20 atoms, 20 k-points, 7 steps): 19 s on 16 vCPUs (AMD EPYC).", "r²SCAN+rVV10 single point with band energies, 3 runs (20 atoms, 20 k-points): from 15 s (bands at 32 k-points) to 26 s (bands at 69 k-points) on 16 vCPUs (AMD EPYC), summing to 57 s.", "Together these used 28 vCPU-minutes."]}}